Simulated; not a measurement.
{"formula": "Ag2MnGeTe4", "space_group": "Pmn2_1", "property": "band gap", "method": {"name": "HSE06, without phonons or spin–orbit coupling, but for the values that name the coupling", "program": "dft", "known_error": "In our tests on eight chalcogenides of divalent manganese, HSE06 missed the measured gap by 0.3 eV on average, and was about 1 eV too narrow in the one oxide."}, "notes": ["Whether the gap is direct is judged in the zone of the magnetic cell, which is twice as large as the crystal's primitive cell and folds its bands.", "HSE06 can hold up moments and open a false gap in a compound that is really a metal, as many with one d electron or a mixed valence are.", "That is with the moments along c, and is only an estimate, since a magnet's band edges may be other states in the two methods.", "The remaining notes are on the crystal's structure and ground state.", "r²SCAN+rVV10 can choose the wrong magnetic order, or give one to a crystal that really has none."], "caution": "The crystal's structure or ground state is in some doubt; see the notes after the results.", "structure": {"cell": {"a": 8.718, "b": 7.702, "c": 7.315}, "sites": [["Ag", "4b", 0.2451, 0.1793, 0], ["Mn", "2a", 0, 0.3468, 0.4777], ["Ge", "2a", 0, 0.6669, 0.984], ["Te", "2a", 0, 0.3556, 0.8507], ["Te", "2a", 0, 0.6714, 0.3403], ["Te", "4b", 0.243, 0.8368, 0.874]], "relaxed_in": "r²SCAN+rVV10", "starting_structure": "a calculated one from the Alexandria database"}, "values": {"band_gap_eV": 0.96, "gap_type": "direct", "least_direct_gap_eV": 0.96, "band_gap_with_spin_orbit_eV": 0.86}, "ground_state": {"method": "r²SCAN+rVV10", "program": "dft", "energy_above_hull_meV_per_atom": 31, "band_gap_eV": 0.49, "band_gap_with_spin_orbit_eV": 0.39, "magnetic_order": "antiferromagnetic"}, "notes_on_the_results": {"notes": ["The gap with spin–orbit coupling is HSE06's, less the 0.10 eV that the coupling takes from the gap in r²SCAN+rVV10 on this structure.", "The coupling changes the ground state's gap by at most a third, and on average narrows its direct gaps by under a third of the least one, so the bands are taken not to be inverted by it.", "The remaining notes are on the crystal's structure and ground state.", "The ground state's band edges weren't searched for again with spin–orbit coupling, so its gap with that may be too wide."]}, "run_times": {"this_property": ["HSE06 single point with band energies, 2 runs (32 atoms, 9 k-points, bands at 3 k-points, spin-polarised): 3.5 to 3.6 min each on 32 vCPUs (Intel Xeon).", "PBEsol+U single point, 2 runs (32 atoms, 4 k-points, spin-polarised): 26 to 36 s each on 4 vCPUs (Intel Xeon).", "PBEsol+U search for the lowest filling of the orbitals (32 atoms, 4 k-points, spin-polarised, light settings): 48 s on 4 vCPUs (Intel Xeon).", "Together these used 3.9 vCPU-hours."]}}